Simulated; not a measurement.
{"formula": "Ni2Te3Se", "space_group": "C2/m", "property": "plasma frequency and Fermi velocity", "method": {"name": "r²SCAN+rVV10", "program": "The DFT code and BoltzTraP2 26.3.1", "known_error": "In our tests on 28 metals, its plasma frequencies missed the measured ones by 13% in the median and were mostly too high, most of all in the magnets Fe and FeSn, at 1.7 and 2.6 times the measured."}, "notes": ["BoltzTraP2 interpolated the bands from 5212 irreducible k-points. The sums over the Fermi surface are at 300 K, without spin–orbit coupling. The plasma frequency is Drude's, unscreened. All electrons are taken to have one mean free path λ, which isn't calculated. Correlations that make electrons heavier are left out."], "values": {"plasma_frequency_eV": 4.14, "rms_fermi_velocity_1e5_m_per_s": 5.42, "resistivity_times_mean_free_path_1e-16_ohm_m2": 16.6, "lowest_plasma_frequency_eV": 4.03, "highest_plasma_frequency_eV": 4.24, "resistivity_times_mean_free_path_along_best_axis_1e-16_ohm_m2": 15.9, "resistivity_times_mean_free_path_along_worst_axis_1e-16_ohm_m2": 17.5}, "structure": {"cell": {"a": 12.313, "b": 3.779, "c": 12.366, "beta": 116.05}, "sites": [["Ni", "4i", 0.1198, 0, 0.3705], ["Ni", "4i", 0.3767, 0, 0.1285], ["Te", "4i", 0.1104, 0, 0.7282], ["Te", "4i", 0.1439, 0, 0.0184], ["Te", "4i", 0.3521, 0, 0.4784], ["Se", "4i", 0.4051, 0, 0.7639]], "relaxed_in": "r²SCAN+rVV10", "starting_structure": "a calculated one from the Alexandria database"}, "ground_state": {"method": "r²SCAN+rVV10", "program": "dft", "energy_above_hull_meV_per_atom": 11, "magnetic_order": "none"}, "notes_on_the_results": {"notes": ["The plasma frequency is 4.24 eV along b, 4.16 at 7° from the normal to the ab plane and 4.03 at 7° from a, with a root mean square of 4.14. On their own k-mesh, these sums have 0.48 states per eV and atom at the Fermi level.", "The resistivity times λ is 15.9 × 10⁻¹⁶ Ω m² along b, 16.6 along [10−1] and 17.5 along [101], with a harmonic mean of 16.6."]}, "run_times": {"this_property": ["r²SCAN+rVV10 single point with band energies, 14 runs (12 atoms, 225 k-points): from 12 s (bands at 82 k-points) to 49 s (bands at 1,043 k-points) on 16 vCPUs (AMD EPYC), summing to 7.7 min.", "BoltzTraP2, band interpolation and Boltzmann transport, 4 runs (12 atoms, 8 bands): from 5 s (82 irreducible k-points) to 18 s (1,661 irreducible k-points) on 4 vCPUs (AMD EPYC), summing to 36 s.", "BoltzTraP2, band interpolation and Boltzmann transport (12 atoms, 8 bands, 5,212 irreducible k-points): 2.4 min on 32 vCPUs (AMD EPYC).", "Together these used 3.3 vCPU-hours."]}}